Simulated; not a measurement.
{"formula": "PbSe", "space_group": "Fm-3m", "property": "phonon-limited carrier mobility", "of": {"carriers": "electrons"}, "method": {"name": "Iterated Boltzmann equation with all phonons and electron–phonon matrix elements in PBEsol at the structure given, dipoles and quadrupoles included, on bands that our own script fitted to HSE06's, with spin–orbit coupling in the bands but not in the permittivities", "program": "ABINIT 10.8.3, and our DFT code for HSE06's bands", "known_error": "It leaves out defects, dopants and two-phonon scattering, and in our tests on ten mobilities it gave 0.7 to 3.2 times the measured value, and typically 1.7 times."}, "notes": ["Spin–orbit coupling, which the permittivities lack, can bring the bands' edges up to about 1 eV closer with so heavy an element, so the electronic permittivity may be too low.", "The remaining notes are on the crystal's structure and ground state.", "Without spin–orbit coupling, the gap in r²SCAN+rVV10 of a compound of Pb, Bi or Po can be far wider than the real one, as it is in PbTe and Bi₂Te₃.", "With spin–orbit coupling a gap in r²SCAN+rVV10 is usually too narrow, so it needn't be nearer the real one than the gap without."], "caution": "Some of these results are doubtful; see the notes after them.", "structure": {"cell": {"a": 6.14}, "sites": [["Pb", "4a", 0, 0, 0], ["Se", "4b", 0.5, 0.5, 0.5]], "relaxed_in": "r²SCAN+rVV10", "starting_structure": "a measured one from the Crystallography Open Database"}, "values": {"drift_mobility_300K_cm2_per_V_s": 1600, "weighted_mobility_300K_cm2_per_V_s": 190, "diffusion_coefficient_300K_cm2_per_s": 41, "momentum_relaxation_time_300K_fs": 82, "acoustic_branches_share_of_resistance_to_nearest_5_percent": null, "conductivity_mass_300K_in_electron_masses": 0.092, "density_of_states_mass_of_all_valleys_300K_in_electron_masses": 0.25, "effective_density_of_states_300K_1e19_per_cm3": 0.31, "modelled_seebeck_coefficient_at_1e18_per_cm3_300K_microvolt_per_K": -310, "modelled_highest_power_factor_300K_microwatt_per_cm_K2": 43, "electronic_permittivity": 21.6, "static_permittivity": 187.9, "highest_phonon_energy_meV": 18}, "measured": ["The measured electron mass is 0.04 ± 0.008 mₑ, the transverse mass, at 4 K (quoted by Egerton, thesis, 1968).", "The measured static permittivity is 210 (quoted by Weerdenburg et al., The Journal of Physical Chemistry C, 2024).", "The measured electronic permittivity is 23, from the refractive index (quoted by Egerton, thesis, 1968).", "The measured electron mobility is 1000 cm²/(V s), at 295 K, by the Hall effect, on a single crystal (quoted by Egerton, thesis, 1968).", "A static permittivity can change greatly with temperature where a phonon is soft.", "Defects scatter too, so a real sample's value tends to lie below a perfect crystal's."], "ground_state": {"method": "r²SCAN+rVV10", "program": "our DFT code", "energy_above_hull_meV_per_atom": 0, "magnetic_order": "none"}, "notes_on_the_results": {"notes": ["The mobility isn't shown to be converged with the carriers' mesh of wavevectors.", "HSE06's gap is hardly wider than PBEsol's, or is narrower, as it can be where PBEsol inverts the bands. The scattering would then be that of the wrong states, so the values are doubtful.", "The electrons lie in four valleys at L.", "The acoustic phonons (the three lowest branches) cause about 5% of the resistance, as found by a run with them alone.", "The permittivities are PBEsol's, with nearly its own gap. 1/ε∞ − 1/ε₀, together with the polar phonons' energy, sets how strongly those of long wavelength scatter. At shorter wavelengths the scattering keeps more of PBEsol's own screening.", "The Seebeck coefficient and the power factor are from a model with these carriers alone, in which the conductivity is a power of the energy, fitted to the Boltzmann equation's solution. The power factor is the highest within the doping that the model covers, at about 9 × 10¹⁸ per cm³. The power factor is still rising there, but the model covers no higher doping. The model leaves out scattering by dopants, screening by their carriers, and phonon drag. In our tests on 19 samples of seven crystals, within the doping that it covers, it gave 0.3 to 1.4 times the measured Seebeck coefficients, and typically 0.8 times. It gave 1.2 to 6 times four measured power factors. With a third as many wavevectors the power factor is 14% lower. On that mesh the mobility changes the other way, so the difference comes from the model's fitted exponent or the density-of-states mass.", "With PBEsol's own bands (conductivity mass 0.25 mₑ) and electronic permittivity (21.7), the mobility would be about 0.19 times as high. With a third as many wavevectors for the carriers, the mobility is 37% higher, so the value isn't converged. That coarser mesh, or one like it, gave the acoustic phonons' share and the values on PBEsol's own bands, which may be far off, so the share isn't among the values.", "So large a static permittivity rests on soft harmonic phonons, in a functional that didn't relax the structure, and may be far off. Seven such crystals got 0.5 to 4.7 times their measured values, and typically 1.2 times.", "The remaining notes are on the crystal's structure and ground state.", "An estimate puts this formula's other structure higher. It rests on a stored DFT result in our DFT code's r²SCAN+rVV10."]}, "run_times": {"this_property": ["ABINIT, PBEsol search for band valleys with its ground state (2 atoms, bands with spin–orbit coupling): 87 s on 32 vCPUs (AMD EPYC).", "ABINIT, PBEsol DFPT electron–phonon coupling with its ground state and iterative Boltzmann mobilities (2 atoms, 4×4×4 q-mesh, k-meshes up to 106×106×106 near the band edge, bands with spin–orbit coupling): 18 min on 32 vCPUs (AMD EPYC)."]}}